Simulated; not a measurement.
{"formula": "K2Tl(HF2)F4", "space_group": "P-1", "property": "effective masses", "method": {"name": "r²SCAN without spin–orbit coupling or phonons, as the bare bands' conductivity masses, averaged over each edge's carriers at 300 K", "program": "The DFT code and BoltzTraP2 26.3.1", "known_error": "We have no test on bands as narrow as its holes', whose masses depend strongly on the functional, and whose real carriers often hop as small polarons, while in our tests the electrons' masses of 12 semiconductors were 8% off HSE06's."}, "notes": ["A carrier's mass is the harmonic mean over directions.", "The distance to the next band is the least at one k-point, among the states within 0.1 eV of the edge.", "Spin–orbit coupling on its heavy atoms can change the masses markedly.", "Coordinates of k are in the reciprocal axes of the conventional cell.", "The remaining notes are on the crystal's structure and ground state.", "The gap of a halide in r²SCAN is typically 25 to 35% too narrow, by our tests."], "caution": "The crystal's structure or ground state is in some doubt; see the notes after the results.", "values": {"electron_mass_mₑ": 0.92, "electron_masses_by_direction_mₑ": {"at 17° from a": 0.7, "at 12° from [110]": 0.95, "at 12° from the normal to the ab plane": 1.3}, "electron_density_of_states_mass_mₑ": 0.91, "effective_density_of_conduction_states_at_300_K_per_cm3": 2.2e+19, "conduction_bottom_at": "Γ", "distance_to_the_next_conduction_band_eV": "over 5", "hole_mass_mₑ": 5.6, "hole_masses_by_direction_mₑ": {"at 4° from [1−10]": 3.0, "at 29° from the normal to the bc plane": 5.5, "at 4° from the normal to the ab plane": 45}, "hole_density_of_states_mass_mₑ": 6.6, "effective_density_of_valence_states_at_300_K_per_cm3": 4.2e+20, "valence_top_at": "zone-boundary point k = (0.5, −0.5, 0)", "distance_to_the_next_valence_band_eV": 0.06}, "structure": {"cell": {"a": 3.878, "b": 7.096, "c": 6.309, "alpha": 118.59, "beta": 91.47, "gamma": 99.61}, "sites": [["K", "2i", 0.4017, 0.6888, 0.3033], ["Tl", "1a", 0, 0, 0], ["H", "1g", 0, 0.5, 0.5], ["F", "2i", 0.1127, 0.3465, 0.4354], ["F", "2i", 0.1019, 0.2849, 0.9653], ["F", "2i", 0.5043, 0.0342, 0.2203]], "relaxed_in": "r²SCAN", "starting_structure": "a calculated one from the Alexandria database"}, "ground_state": {"method": "r²SCAN", "program": "dft", "energy_above_hull_meV_per_atom": 52, "magnetic_order": "none"}, "notes_on_the_results": {"notes": ["Electrons, whose edge lies at Γ: 0.70 mₑ at 17° from a, 0.95 at 12° from [110] and 1.27 at 12° from the normal to the ab plane, with a harmonic mean of 0.92. Their density-of-states mass, with all bands and valleys, is 0.91 mₑ. At the edge's own wavevector, the next band lies 5.45 eV higher. Among the states within 0.1 eV of the edge, that vertical distance falls to about 5.03 eV.", "The remaining notes are on the crystal's structure and ground state.", "The crystal's relaxation moved far from the starting structure."]}, "run_times": {"this_property": ["r²SCAN single point with band energies, 5 runs (10 atoms, 72 k-points): from 4 s (bands at 200 k-points) to 10 s (bands at 294 k-points) on 16 vCPUs, summing to 26 s.", "BoltzTraP2, band interpolation and Boltzmann transport (10 atoms, 5 bands, 700 irreducible k-points): 16 s on 4 vCPUs (AMD EPYC).", "Together these used 8.0 vCPU-minutes."]}}